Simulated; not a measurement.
{"formula": "Pr3RuO7", "space_group": "Amm2", "property": "magnetic ordering temperature, exchange couplings and magnons", "method": {"name": "r²SCAN fit to collinear orders' energies, with a classical Monte Carlo", "program": "Our DFT code and UppASD 6.0.2", "known_error": "On insulators in our tests, it came within a quarter of the measured ordering temperature for 8 of 17, and was mostly too high."}, "notes": ["These values belong to the calculated collinear order, which may well not be the real one, and another order would have others.", "The couplings are from the energies of collinear orders, with the relaxed crystal held. 12 runs were made, in cells of up to 88 atoms. The k-meshes have 9 to 18 points.", "The magnons are from linear spin-wave theory without anisotropy.", "The Curie–Weiss temperature is much rougher than an ordering temperature, and can have the wrong sign where couplings compete.", "A coupling's neighbours are the number of such pairs that an atom of its first site has, on average.", "With the same couplings, quantum spins S would have mean-field and Curie–Weiss temperatures (S + 1)/S times as large as these classical ones.", "The remaining notes are on the crystal's structure and ground state.", "Pr is calculated as trivalent, with its 4f electrons held in the core, so their moment and levels are left out. Its PAW file is pslibrary's, regenerated with an added f projector that was set by agreement with VASP.", "Pr's filled 4f level can really lie above the anions' bands, and narrow the gap greatly.", "r²SCAN can choose the wrong magnetic order, or give one to a crystal that really has none."], "caution": "The crystal's structure or ground state is in some doubt; see the notes after the results.", "values": {"neel_temperature_without_4f_moments_K": 22, "mean_field_temperature_without_4f_moments_K": 41, "curie_weiss_temperature_without_4f_moments_K": -7.7, "model_keeps_the_order": true, "magnon_bandwidth_meV": 9.8, "fastest_magnon_speed_km_per_s": 2.7, "slowest_magnon_speed_km_per_s": 1.4, "mean_spins_with_what_they_induce_μB": {"Ru": 3.0}, "chief_couplings": [{"pair": "Ru–Ru", "distance_Å": 3.76, "neighbours": 1, "spins": "parallel", "J_meV": 4.32}, {"pair": "Ru–Ru", "distance_Å": 3.8, "neighbours": 1, "spins": "opposed", "J_meV": -4.46}, {"pair": "Ru–Ru", "distance_Å": 6.69, "neighbours": 2, "spins": "opposed", "J_meV": -0.7}, {"pair": "Ru–Ru", "distance_Å": 7.54, "neighbours": 2, "spins": "opposed", "J_meV": -0.74}, {"pair": "Ru–Ru", "distance_Å": 7.56, "neighbours": 2, "spins": "opposed", "J_meV": 0.53}]}, "structure": {"cell": {"a": 7.563, "b": 11.047, "c": 7.537}, "sites": [["Pr", "4c", 0.2476, 0, 0], ["Pr", "4d", 0, 0.2177, 0.3402], ["Pr", "4e", 0.5, 0.2241, 0.7189], ["Ru", "4c", 0.2515, 0, 0.533], ["O", "2a", 0, 0, 0.4578], ["O", "2b", 0.5, 0, 0.6184], ["O", "4d", 0, 0.1329, 0.058], ["O", "4e", 0.5, 0.1306, 0], ["O", "8f", 0.2107, 0.124, 0.7196], ["O", "8f", 0.2938, 0.1259, 0.3618]], "relaxed_in": "r²SCAN", "starting_structure": "a measured one from the Crystallography Open Database"}, "measured": ["The measured magnetic order is antiferromagnetic, at 2 K, by magnetometry, on a single crystal (Freamat et al., arXiv:cond-mat/0503225, 2005). The calculation holds the 4f electrons of Pr in the core, and so leaves out their moments.", "The measured Néel temperature is 54 K, by magnetometry and calorimetry, on single crystals (Freamat et al., arXiv:cond-mat/0503225, 2005). The calculation holds the 4f electrons of Pr in the core, and so leaves out their moments.", "A real order can be non-collinear, or repeat over a longer distance than any of the few arrangements that are calculated."], "ground_state": {"method": "r²SCAN", "program": "our DFT code", "energy_above_hull_meV_per_atom": 0, "magnetic_order_without_4f_moments": "antiferromagnetic"}, "notes_on_the_results": {"notes": ["They are fitted to E = −Σ J e·e over pairs of unit vectors, so a positive J favours parallel spins. There are 6 couplings, out to 7.6 Å, which take in those of longer bonds. Of the couplings, 1 is too small to tell from none, and taken as none. The fit misses the energies by 0.55 meV per spin, where those energies span 10 meV per spin. So large a misfit could hide weak couplings that matter, so the results are rough. The 4f spins of Pr are left out, since those electrons are held in the core. So these results are for the other spins alone. In the real crystal the 4f spins couple to those, which can change the order, its temperature and its magnons, most where the other spins' own couplings are weak.", "All of one atom's couplings add up to: Ru +10.6 meV. In such a sum each counts as positive where it favours this order. In the model, parallel spins lie 6.3 meV per spin above this order, with the structure held.", "In the model this order is stable against every small turn, so no spiral, canting or other order lies lower.", "The remaining notes are on the crystal's structure and ground state.", "The crystal's relaxation began in space group Cmcm with 22 atoms in the primitive cell, and didn't keep that symmetry.", "The pattern of the opposed spins is in doubt, since the order that was lowest in rougher runs seems to lack a change of structure by which the ground state gained.", "Without a U, the gap in r²SCAN of a compound with moments on an open d shell can be several times too narrow.", "The ground state leaves out spin–orbit coupling, which is strong on Ru, and can change or remove the moments, and with them the order and any gap."]}, "run_times": {"this_property": ["Our DFT code, r²SCAN single point, 12 runs (spin-polarised): from 25 s (44 atoms, 18 k-points) to 54 s (88 atoms, 9 k-points) on 16 vCPUs (AMD EPYC), summing to 8.1 min.", "UppASD, classical Heisenberg Monte Carlo temperature scan with the model's ground state and spin waves (4 spins and 16 couplings per cell, supercells of some thousands of spins): 22 s on 16 vCPUs (Intel Xeon).", "Together these used 2.3 vCPU-hours."]}}